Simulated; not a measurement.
{"formula": "RbPbIO6", "space_group": "P6_322", "property": "surface energy and band edges", "of": {"face": "(1 0 -1 2)", "termination": "O, with O at 1.21 Å beneath it as cut"}, "method": {"name": "r²SCAN on a slab, with HSE06 for the band edges that are marked so", "program": "dft", "known_error": "In our tests on ten faces, ionisation energies were on average 0.4 eV off in HSE06 and 0.8 in r²SCAN, and up to 1.1 and 1.7 too low (MgO), and seven faces' affinities 0.3 and 0.4 eV off on average, and up to 0.9 and 1.2; the surface energy is untested."}, "notes": ["The band edges are the crystal's own, and leave out the face's states in the gap.", "The cut isn't flat, but goes round some atoms.", "The cut breaks 7.0 Rb–O (2.90 Å) and 4.7 Pb–O (2.18 Å) bonds per nm², for the two new faces together.", "The slab is bare and stoichiometric. A learned potential (PET-OMat) chose its cut and starting positions, from which r²SCAN relaxed it, with its middle held. A reconstruction may have been missed.", "The remaining notes are on the crystal's structure and ground state.", "The gap in r²SCAN is typically 20 to 30% too narrow, by our tests."], "structure": {"cell": {"a": 5.469, "c": 12.496}, "sites": [["Rb", "2a", 0, 0, 0], ["Pb", "2c", "1/3", "2/3", 0.25], ["I", "2d", "1/3", "2/3", 0.75], ["O", "12i", 0.039, 0.3994, 0.8387]], "relaxed_in": "r²SCAN", "starting_structure": "a calculated one from the Materials Project", "slab": {"atoms": 90, "thickness_A": 18.9, "surface_cell": {"a": 5.47, "b": 15.68, "gamma": 90.0}}}, "values": {"surface_energy_J_per_m2": 0.71, "ionisation_energy_eV": 7.2, "electron_affinity_eV": 5.15, "ionisation_energy_hse06_eV": 8.0, "electron_affinity_hse06_eV": 4.95, "gap_at_face_eV": 0.15, "filled_surface_states_above_valence_top_eV": 1.41, "empty_surface_states_below_conduction_bottom_eV": 0.49, "tensile_surface_stress_averaged_over_directions_N_per_m": -0.2, "outer_atoms_move_out_from_slab_middle_A": {"O": -0.17}}, "ground_state": {"method": "r²SCAN", "program": "dft", "energy_above_hull_meV_per_atom": 33, "magnetic_order": "none"}, "notes_on_the_results": {"notes": ["Relaxing forms new O–O bonds of 1.58 Å.", "The values leave out spin–orbit coupling, which takes the crystal's gap from 2.05 to 2.07 eV, and can move both band edges.", "Another cut of this face gives 0.6 J/m²."]}, "run_times": {"this_property": ["The learned potential PET-OMat, first guess at the structure, which DFT may not use (18 atoms): 10 s on 4 vCPUs (AMD EPYC).", "The learned potential PET-OMat, screening and relaxations of candidate slabs, 3 runs (at most 128 atoms): from 2.9 min (1 face) to 14 min (13 faces) on 16 vCPUs, summing to 22 min.", "r²SCAN relaxation in a fixed cell, 9 runs (cell with vacuum): from 33 s (36 atoms, 6 k-points, 5 steps) to 3.8 min (90 atoms, 10 k-points, 8 steps) on 16 vCPUs, summing to 12 min.", "r²SCAN single point, 12 runs: from 17 s (54 atoms, 6 k-points, cell with vacuum) to 2.1 min (90 atoms, 50 k-points, cell with vacuum) on 16 vCPUs, summing to 10 min.", "r²SCAN single point, 3 runs: from 33 s (36 atoms, 6 k-points, cell with vacuum) to 48 s (18 atoms, 108 k-points) on 4 vCPUs (AMD EPYC), summing to 2.0 min.", "r²SCAN single point with band energies, 3 runs (12 k-points, bands at 18 k-points, cell with vacuum): from 73 s (72 atoms) to 3.4 min (90 atoms) on 16 vCPUs (AMD EPYC), summing to 6.9 min.", "r²SCAN single point with band energies, 2 runs (18 atoms, bands at 1 k-point): 10 s (32 k-points) and 12 s (50 k-points) on 4 vCPUs (AMD EPYC).", "HSE06 single point with band energies (18 atoms, 50 k-points, bands at 1 k-point): 36 s on 16 vCPUs (AMD EPYC).", "HSE06 single point, 4 runs (cell with vacuum): from 61 s (36 atoms, 6 k-points) to 4.5 min (54 atoms, 8 k-points) on 16 vCPUs (AMD EPYC), summing to 10 min.", "Together these used 17 vCPU-hours.", "These runs were for 4 cuts of its faces together."]}}